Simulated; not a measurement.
{"material": "amorphous Si₅₃Na₂₆Al₂₁ oxide", "family": "silicate glasses and oxynitrides", "design": {"base": "Si", "second": "Al", "second_percent": 21, "third": "Na", "third_percent": 26, "fourth": null, "fourth_percent": 0, "nitrogen": 0}, "nominal_atomic_percent": {"Al": 8.38, "Na": 10.38, "O": 60.08, "Si": 21.16}, "method": "One cell of this glass, which learned potentials quenched from the melt and DFT then relaxed. One cell's values scatter about the glass's. Springs kept the hot anions from pairing. So fast a quench leaves more disorder than a real glass has, and the composition may really crystallise or unmix. VASP then calculated the cells in r²SCAN+rVV10 at one k-point, without spin. A cell counts as relaxed if no force is over 0.15 eV/Å. A learned potential proposes how the ions follow a strain or a field, and directions in which it slides are pinned. That can leave one cell's modulus a fifth too high. The moduli are Voigt's averages, an upper bound. Neighbours are counted within 1.32 times the cation's usual distance to its three nearest anions, and their means are over the cations. The mean bond length averages each kind of bond's median. The formation energy is from the elements' crystals and molecules, whose runs had their own cutoff and k-meshes, with no correction. The electrons' responses are plain r²SCAN's. The spectrum is of independent electrons on a finer mesh, with the empty bands raised by HSE06's shift. Tauc's line is fitted where α is 30,000 to 200,000 per cm, and no gap is given where it ends well below the cells' lowest transitions. The index is at 633 nm, from ε∞ in a finite field, with that spectrum's dispersion.", "check_against_measurements": {"summary": "Against measurements on dense films and bulk glasses of oxides and oxynitrides, this method's mean error, and its root-mean-square error in a change, were: density 1% low and 5% (45 cases); Young's modulus 18% low and 21% (29 cases); index 1% high and 3% (34 cases); dielectric constant κ 3% low and 37% (76 cases); Tauc gap 13% low and 23% (31 cases, and 1 with no value). Over amorphous materials of all sorts, they were 1% high and 2% for 50 bond lengths, and 1% high and 13% for 53 coordination numbers. No formation energy or thermal conductivity was compared.", "properties": {"density": {"bar": "met", "least_change_taken_as_resolved": "12%"}, "Young's modulus": {"bar": "missed, with an error in a change of 21% (23% among films), against a bar of 11% and 64% for predicting no change", "least_change_taken_as_resolved": "26%"}, "refractive index": {"bar": "missed, with an error in a change of 4.1% among films, against a bar of 3.5% and 19% for predicting no change", "least_change_taken_as_resolved": "7%"}, "dielectric constant κ": {"bar": "missed, with an error in a change of 37% (45% among films), against a bar of 15% and 90% for predicting no change", "least_change_taken_as_resolved": "57%"}, "Tauc gap": {"bar": "missed, with an error in a change of 23%, against a bar of 9% and 39% for predicting no change", "least_change_taken_as_resolved": "26%"}, "mean bond length": {"bar": "missed, with an error in a change of 2.7% among films, against a bar of 2% and 22% for predicting no change", "least_change_taken_as_resolved": "4%"}, "mean coordination number": {"bar": "missed, with an error in a change of 13% (15% among films), against a bar of 10% and 69% for predicting no change", "least_change_taken_as_resolved": "17%"}}}, "atoms_in_the_cell": {"Al": 8, "Na": 10, "O": 59, "Si": 21}, "density_g_per_cm3": 2.411, "youngs_modulus_gpa": 64.338, "mean_coordination": 4.538, "mean_bond_length_angstrom": 1.947, "formation_energy_ev_per_atom": -2.939, "static_dielectric_constant": 5.29, "refractive_index": 1.495, "tauc_gap_ev": 6.392, "bulk_modulus_gpa": 37.899, "shear_modulus_gpa": 26.431, "electronic_dielectric_constant": 2.209, "hse06_gap_between_levels_at_gamma_ev": 5.666, "failures": [], "structure_from_the_learned_potential": {"cubic_cell_side_angstrom": 11.121, "positions_angstrom": {"Al": [[3.344, 10.357, 2.722], [2.032, 7.145, 4.977], [9.447, 3.6, 8.095], [4.469, 5.287, 9.218], [4.262, 9.036, 9.417], [4.754, 7.242, 3.098], [4.985, 1.262, 0.745], [3.979, 1.089, 4.892]], "Na": [[1.763, 3.291, 10.929], [0.294, 5.509, 2.737], [5.178, 7.473, 6.182], [0.234, 6.99, 10.324], [3.654, 4.494, 5.898], [1.233, 0.933, 3.795], [7.916, 8.017, 3.348], [6.243, 1.71, 8.371], [6.47, 4.902, 0.7], [0.911, 9.65, 8.126]], "O": [[3.269, 8.619, 2.376], [5.688, 0.867, 4.797], [2.363, 1.759, 8.849], [3.941, 10.724, 9.002], [2.734, 8.145, 9.123], [7.246, 4.348, 3.269], [1.932, 10.995, 1.879], [10.411, 4.64, 7.088], [8.332, 9.158, 7.474], [1.119, 7.633, 3.513], [3.658, 6.957, 4.447], [8.222, 10.487, 9.68], [5.525, 8.337, 8.399], [2.163, 7.97, 6.556], [3.204, 10.757, 4.378], [10.569, 1.901, 5.145], [9.386, 4.003, 9.761], [10.168, 1.264, 2.716], [0.053, 5.034, 0.384], [8.078, 1.737, 4.272], [4.651, 6.107, 1.696], [5.156, 2.685, 1.717], [2.098, 6.506, 1.309], [4.812, 10.869, 1.762], [7.865, 7.808, 9.614], [4.726, 4.272, 3.814], [4.849, 8.979, 11.056], [7.588, 0.633, 6.72], [10.716, 10.95, 0.647], [5.356, 4.046, 8.312], [6.146, 6.561, 4.098], [5.815, 8.538, 2.502], [6.218, 0.918, 10.656], [0.983, 8.754, 0.98], [10.101, 10.803, 6.511], [1.189, 0.976, 6.705], [3.605, 1.889, 6.421], [1.715, 10.712, 10.328], [10.333, 8.802, 9.283], [3.486, 1.422, 11.032], [2.919, 4.105, 1.877], [6.143, 4.544, 5.815], [3.758, 6.1, 7.799], [1.207, 6.085, 8.145], [5.775, 6.199, 9.977], [7.922, 10.241, 4.953], [7.153, 9.982, 0.896], [9.745, 3.733, 3.496], [1.758, 3.626, 7.149], [9.179, 6.252, 2.879], [3.305, 2.153, 3.626], [7.792, 3.577, 7.572], [10.113, 1.998, 7.831], [8.487, 1.094, 0.641], [3.434, 4.996, 10.608], [6.886, 6.194, 7.653], [10.671, 2.518, 0.443], [1.339, 5.587, 5.521], [8.692, 4.23, 1.145]], "Si": [[1.838, 7.902, 2.093], [10.701, 1.202, 6.613], [9.574, 2.196, 3.91], [1.085, 10.351, 0.67], [8.805, 9.043, 9.087], [6.533, 7.181, 8.943], [9.989, 4.04, 0.113], [2.26, 2.085, 7.269], [6.132, 4.973, 4.249], [4.045, 3.267, 2.738], [8.719, 4.778, 2.709], [2.94, 0.559, 9.802], [7.544, 0.041, 10.977], [6.592, 4.596, 7.382], [5.642, 9.474, 1.225], [8.525, 10.392, 6.504], [0.821, 5.0, 6.942], [3.33, 5.48, 1.04], [10.016, 1.2, 1.088], [7.202, 0.652, 5.086], [2.481, 7.115, 7.903]]}}, "structure_relaxed_by_dft": {"cubic_cell_side_angstrom": 11.088, "positions_angstrom": {"Al": [[3.328, 10.342, 2.713], [2.015, 7.144, 4.966], [9.415, 3.578, 8.065], [4.449, 5.267, 9.193], [4.256, 9.016, 9.389], [4.738, 7.228, 3.093], [4.979, 1.266, 0.741], [3.958, 1.072, 4.881]], "Na": [[1.761, 3.265, 10.92], [0.322, 5.482, 2.763], [5.176, 7.451, 6.184], [0.255, 6.986, 10.313], [3.629, 4.504, 5.877], [1.212, 0.92, 3.784], [7.902, 8.006, 3.366], [6.148, 1.66, 8.317], [6.442, 4.846, 0.704], [0.933, 9.623, 8.042]], "O": [[3.261, 8.608, 2.361], [5.662, 0.841, 4.764], [2.37, 1.784, 8.829], [3.938, 10.704, 8.957], [2.735, 8.11, 9.111], [7.228, 4.346, 3.255], [1.918, 10.969, 1.865], [10.352, 4.622, 7.033], [8.308, 9.105, 7.448], [1.101, 7.634, 3.506], [3.638, 6.944, 4.436], [8.221, 10.465, 9.64], [5.522, 8.316, 8.378], [2.143, 7.961, 6.547], [3.167, 10.711, 4.378], [10.552, 1.896, 5.141], [9.38, 4.017, 9.724], [10.143, 1.269, 2.707], [0.081, 5.025, 0.405], [8.054, 1.739, 4.267], [4.641, 6.083, 1.698], [5.15, 2.702, 1.697], [2.089, 6.495, 1.311], [4.805, 10.853, 1.768], [7.855, 7.789, 9.605], [4.703, 4.259, 3.812], [4.835, 8.965, 11.027], [7.555, 0.612, 6.7], [10.666, 10.916, 0.632], [5.33, 4.018, 8.3], [6.126, 6.552, 4.105], [5.802, 8.523, 2.511], [6.191, 0.909, 10.607], [0.968, 8.726, 0.964], [10.075, 10.758, 6.49], [1.202, 0.953, 6.697], [3.609, 1.898, 6.399], [1.708, 10.685, 10.28], [10.337, 8.78, 9.244], [3.474, 1.421, 11.01], [2.893, 4.093, 1.881], [6.119, 4.523, 5.806], [3.746, 6.076, 7.765], [1.192, 6.06, 8.119], [5.752, 6.178, 9.961], [7.904, 10.197, 4.919], [7.146, 9.955, 0.891], [9.73, 3.737, 3.503], [1.738, 3.617, 7.105], [9.175, 6.252, 2.88], [3.294, 2.123, 3.599], [7.762, 3.531, 7.553], [10.096, 1.981, 7.828], [8.447, 1.116, 0.639], [3.411, 4.976, 10.578], [6.881, 6.16, 7.649], [10.651, 2.512, 0.428], [1.321, 5.585, 5.49], [8.68, 4.221, 1.145]], "Si": [[1.826, 7.893, 2.086], [10.68, 1.185, 6.606], [9.554, 2.196, 3.908], [1.069, 10.324, 0.651], [8.803, 9.013, 9.058], [6.526, 7.157, 8.932], [9.978, 4.04, 0.111], [2.258, 2.087, 7.245], [6.112, 4.961, 4.243], [4.03, 3.256, 2.73], [8.706, 4.778, 2.705], [2.935, 0.567, 9.768], [7.528, 0.047, 10.932], [6.572, 4.564, 7.372], [5.634, 9.455, 1.229], [8.499, 10.339, 6.477], [0.795, 4.988, 6.906], [3.313, 5.464, 1.04], [9.981, 1.203, 1.078], [7.178, 0.639, 5.061], [2.467, 7.09, 7.884]]}}, "run_times": ["melt and quench on the learned potential PET-MAD-S 1.6 (with VASP's single points, to correct its pressure), 6 runs (98 to 102 atoms): 3,934 to 4,317 s each on 4 vCPUs (AMD EPYC).", "r²SCAN+rVV10 relaxation in VASP, 6 runs (98 to 102 atoms): 631 to 2,565 s each on 16 vCPUs (AMD EPYC, Intel Xeon).", "r²SCAN response to a field in VASP, 4 runs (98 to 102 atoms): 1,146 to 2,067 s each on 16 vCPUs (AMD EPYC).", "r²SCAN+rVV10 force constants in VASP, 4 runs (98 to 102 atoms): 949 to 1,215 s each on 16 vCPUs (AMD EPYC, Intel Xeon).", "r²SCAN+rVV10 elastic constants in VASP, 6 runs (98 to 102 atoms): 1,271 to 2,330 s each on 16 vCPUs (AMD EPYC, Intel Xeon).", "HSE06 levels in VASP, 4 runs (98 to 102 atoms): 147 to 251 s each on 16 vCPUs (AMD EPYC, Intel Xeon).", "r²SCAN optical spectrum in VASP, 4 runs (98 to 102 atoms): 290 to 676 s each on 16 vCPUs (AMD EPYC, Intel Xeon).", "r²SCAN response to a field in VASP (again, by damped steps, as the Born charges had missed their sum rule), 2 runs (98 to 102 atoms): 1,814 to 2,909 s each on 16 vCPUs (AMD EPYC)."]}